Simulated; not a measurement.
{"formula": "C4H6PtS6", "space_group": "P2_1/c", "property": "core-level shift in X-ray photoemission", "of": {"line": "Pt 4f", "reference": "platinum, in space group 225"}, "method": {"name": "r²SCAN without spin–orbit coupling, with a core electron taken out of one atom in a supercell of 68 atoms, and the valence electrons relaxed (ΔSCF). Our own script subtracts the reference crystal's result", "program": "VASP 6.6.1, with our DFT code and pydefect 0.10.1 for a charged supercell's images", "known_error": "In our tests on 31 lines of mostly covalent crystals with a gap and no oxygen or halogen, it missed the measured shifts by 0.3 eV on average, usually too high, and by about 0.9 in diamond, AlN and ZnS, while in ionic oxides most shifts were about 1 eV too high."}, "notes": ["The hole leaves the supercell charged. The screening part includes a correction of +0.42 eV for its periodic images, with the electrons' permittivity of 3.1 to 5.4 that our DFT code gives in r²SCAN.", "Counted from the valence band's top, as the known error's measurements of such crystals are too, a shift tells as much of that top as of the atom's charge. Counted from the Fermi level, as most spectra are, the line would lie higher by up to that top's real distance from the conduction band. The top is r²SCAN's, whose error differs between kinds of state, so a small shift between two crystals with unlike tops may be the functional's.", "A positive shift is a higher binding energy than the reference's. The initial-state part is from the level's depth in the ground state, and the screening part is positive where the hole is screened less well than in the reference. Satellites, vibrations and surfaces are left out.", "The level's depth is from the crystal's own cell, and the screening part from two runs of the supercell with the same settings, with the hole and without. There the hole's atom is a species of its own, and the others may have softer PAW files.", "The reference was calculated at its measured structure."], "caution": "Some of these results are doubtful; see the notes after them.", "structure": {"cell": {"a": 5.83, "b": 6.16, "c": 14.9, "beta": 113.02}, "sites": [["Pt", "2a", 0, 0, 0], ["C", "4e", 0.1895, 0.0849, 0.7663], ["C", "4e", 0.4282, 0.0004, 0.8416], ["H", "4e", 0.0508, 0.1019, 0.7985], ["H", "4e", 0.1146, -0.0244, 0.7039], ["H", "4e", 0.2208, 0.2432, 0.7403], ["S", "4e", 0.2258, 0.1866, 0.5146], ["S", "4e", 0.3251, 0.6682, 0.6189], ["S", "4e", 0.4238, 0.7498, 0.384]], "relaxed_in": "r²SCAN+rVV10", "starting_structure": "a measured one from the Crystallography Open Database"}, "values": {"binding_energy_from_the_valence_band_top_eV": 72.83, "binding_energy_shift_eV": 1.76, "initial_state_part_eV": 0.0, "screening_part_eV": 1.76, "counted_from": "the valence band's top", "reference_counted_from": "the Fermi level"}, "ground_state": {"method": "r²SCAN+rVV10", "program": "our DFT code", "energy_above_hull_meV_per_atom": 102, "magnetic_order": "none"}, "notes_on_the_results": {"notes": ["In r²SCAN, whose gaps are usually too narrow, the hole pulls an empty level down to the valence band, and 0.1 electrons fall into it. That makes the energy less sure than usual. If a real hole does so too, its line has satellites, and this is the energy of its best screened part.", "The remaining notes are on the crystal's structure and ground state.", "In our tests on crystals of molecules, so narrow a gap in r²SCAN+rVV10 was typically 25 to 40% narrower than HSE06's."]}, "run_times": {"this_property": ["Our DFT code, r²SCAN DFPT permittivity and Born charges with their ground state (34 atoms, 40 k-points, further k-points of its own for the field's response): 87 s on 16 vCPUs (Intel Xeon).", "pydefect, image-charge correction: 1 s on 4 vCPUs (AMD EPYC).", "Its runs, timed or not, include those on its reference."]}}